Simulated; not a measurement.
{"formula": "K2TiSb2S6", "space_group": "C2/m", "property": "relaxed structure and formation energy", "method": {"name": "r²SCAN+rVV10", "program": "dft"}, "notes": ["A learned potential took the relaxation's first steps, and DFT finished it. No distortion of lower symmetry was looked for, except any that an order of spins or orbitals brings, so the crystal may be unstable against one.", "The values with spin–orbit coupling rest on a further run, with no atom moved. All the others leave it out.", "The hull is built from a list of measured and predicted phases of these elements, in the same method. Most of those were relaxed by a learned potential and then loosely by DFT, which in a few left the potential's cell as it was.", "In our tests the cohesive energies of 22 transition metals missed by 0.4 eV per atom on average, and a compound carries its elements' errors in proportion.", "A label such as S1 counts that element's sites, in the structure's order.", "Our list of phases has no other structure of this formula, so none was compared.", "Without spin–orbit coupling, a narrow gap in r²SCAN+rVV10 of a compound of Sb, Te, Hg or Tl can be too wide as well as too narrow."], "caution": "Some of these results are doubtful; see the notes after them.", "values": {"formation_energy_eV_per_atom": -1.019, "energy_above_hull_meV_per_atom": 27, "cohesive_energy_eV_per_atom": 3.82, "band_gap_eV": 0.7, "gap_is_direct": false, "least_direct_gap_eV": 0.76, "density_g_per_cm3": 3.33, "volume_Å3_per_atom": 25.49, "magnetic_order": "none", "formation_energy_with_spin_orbit_eV_per_atom": -1.013, "band_gap_with_spin_orbit_eV": 0.68, "least_direct_gap_with_spin_orbit_eV": 0.74, "dimensions_of_bonding": 3, "is_polar": false, "nearest_neighbours_Å": {"Ti–S": 2.46, "Sb–S": 2.69, "K–S": 3.13}, "neighbours": {"K": "6 S (2 at 3.13, 2 at 3.16 and 2 at 3.21 Å)", "Ti": "6 S (2 at 2.46 and 4 at 2.48 Å) [TiS₆ octahedron]", "Sb": "6 S (2 at 2.69 and 4 at 2.72 Å) [SbS₆ octahedron, angles 79 to 96°]", "S1": "1 Ti at 2.46 Å, 2 Sb at 2.72 Å and 2 K at 3.13 Å", "S2": "1 Ti at 2.48 Å, 2 Sb at 2.69 and 2.72 Å and 2 K at 3.16 and 3.21 Å"}, "shortest_distances_of_other_pairs_Å": {"K–K": 3.78, "Ti–Sb": 3.8, "Sb–Sb": 3.83}, "lowest_mixture_of_other_formulas": [{"formula": "KSbS2", "space_group": "C2/c", "share_of_atoms": 0.429, "formation_energy_eV_per_atom": -0.869, "structure_is_from": "the Materials Project"}, {"formula": "KTi3S6", "space_group": "R-3", "share_of_atoms": 0.28, "formation_energy_eV_per_atom": -1.621, "structure_is_by_analogy": true}, {"formula": "K2Sb4S7", "space_group": "C2/c", "share_of_atoms": 0.242, "formation_energy_eV_per_atom": -0.669, "structure_is_from": "the Materials Project"}, {"formula": "K4Ti3S14", "space_group": "C2/c", "share_of_atoms": 0.049, "formation_energy_eV_per_atom": -1.174, "structure_is_from": "the Materials Project"}], "energy_above_that_mixture_meV_per_atom": 27}, "structure": {"cell": {"a": 6.689, "b": 11.44, "c": 7.696, "beta": 107.78}, "sites": [["K", "4g", 0, 0.1735, 0], ["Ti", "2c", 0, 0, 0.5], ["Sb", "4h", 0, 0.3319, 0.5], ["S", "4i", 0.2349, 0, 0.309], ["S", "8j", 0.2219, 0.1531, 0.6934]], "relaxed_in": "r²SCAN+rVV10", "before_relaxation": {"source": "a calculated one from the Alexandria database", "space_group": "C2/m", "cell": {"a": 6.763, "b": 11.53, "c": 7.837, "beta": 107.56}, "sites": [["K", "4g", 0, 0.1723, 0], ["Ti", "2c", 0, 0, 0.5], ["Sb", "4h", 0, 0.3317, 0.5], ["S", "4i", 0.234, 0, 0.3124], ["S", "8j", 0.2199, 0.1535, 0.6899]]}}, "notes_on_the_results": {"notes": ["With a gap as narrow as this crystal's, r²SCAN+rVV10 can put the wrong valley lowest, as it does in Ge.", "Through its 6 S, Ti shares edges with 6 Sb. Through its 6 S, Sb shares edges with 3 Ti and 3 Sb. That count leaves out K.", "The formation energy is relative to bcc K, ω-Ti (lower in r²SCAN+rVV10 than its usual form), rhombohedral Sb and orthorhombic S₈.", "No moments survive from a start with parallel spins.", "The band gap is indirect, from the zone-boundary point k = (0.5, 0.5, 0) to the zone-boundary point k = (0, 1, 0.5). The least direct gap lies at the zone-boundary point k = (0.5, 0.5, 0). Here k is in the reciprocal axes of the conventional cell."], "on_the_method": {"known_error": "On compounds with a large volume per atom in our tests, it missed measured formation enthalpies by 0.06 eV per atom and volumes by 1.7% on average. Its competing phases and elements may have used any of our builds. Put on one zero, their energies agreed within 0.13 meV per atom in nine of ten, but about one magnetic run in fifty ended in another state."}}, "run_times": {"relaxation_and_ground_state": ["The learned potential PET-MAD, first guess at the structure, which DFT may not use (11 atoms): 9 s on 4 vCPUs (AMD EPYC).", "r²SCAN+rVV10 single point, 2 runs (11 atoms): 8 s (48 k-points) and 18 s (32 k-points, spin-polarised) on 4 vCPUs (Intel Xeon).", "r²SCAN+rVV10 single point, 2 runs (11 atoms): 6 s (180 k-points) and 11 s (192 k-points) on 16 vCPUs (Intel Xeon).", "r²SCAN+rVV10 relaxation (11 atoms, 63 k-points, 7 steps): 10 s on 16 vCPUs (Intel Xeon).", "r²SCAN+rVV10 single point with band energies, 2 runs (11 atoms, 100 k-points): 4 s (bands at 23 k-points) and 10 s (bands at 151 k-points) on 16 vCPUs.", "r²SCAN+rVV10+SOC single point with band energies (11 atoms, 48 k-points, bands at 10 k-points): 5 s on 16 vCPUs (AMD EPYC).", "Together these used 15 vCPU-minutes."]}}